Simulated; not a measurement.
{"material": "amorphous SiO₂/largely crystalline HfO₂ with an oxide layer of 75% Eu and 25% Rb", "family": "dipole layers between amorphous silica and largely crystalline hafnia", "design": {"dopant": "Rb", "codopant": "Eu", "share": 75}, "added_cations_1e14_per_cm2": {"Eu": 5.44, "Rb": 1.81}, "method": "Learned potentials made this structure. NEP89 quenched the two films, and PET-MAD relaxed them, and then, with every mass set to 25 u, melted the middle of the stack at 5000 K, held it at 3200 K for 4.5 ps, cooled it to 1400 K in 9 ps and then to 100 K, and relaxed it. r²SCAN in VASP at 420 eV (PAW, Γ point, dipole correction) then relaxed it for up to 12 steps, towards 0.12 eV/Å. Atoms tagged 0 stayed where the potentials put them, and those tagged 2 moved as one body. A threshold shift is the vacuum step of a blank, which is the same stack with a layer of HfO₂, less this stack's. The learned potential is poor for open 4f shells, so it melted Y in place of Eu, and only the DFT relaxation tells the two apart. There Eu is trivalent, with its 4f electrons held in the core, so their levels are left out of the gap. Our DFT code has no PAW file of Eu, Gd or Yb with 4f in the core, so VASP calculated these cells. The undoped ones are our DFT code's.", "check_against_measurements": "This method missed its check: for six elements, differences between mean shifts were 0.32 V off, where 0.25 was allowed and predicting no change gives 0.44. That supports a large change's direction, and not its size. The other quantities are unchecked. No measured shift was compared for Eu. No measured shift was compared for Rb.", "limits": "There is no silicon channel, gate metal or fixed charge, and the layer was put at the interface by hand. The potentials have no explicit long-range electrostatics. PET-MAD's energies favour large dipoles more than r²SCAN's do, so it probably exaggerates differences between layers. The slab's free faces can set its gap. The melt's height is fixed by an assumed volume for each oxide, which the added thickness mostly repeats.", "note": "This is one small glass. Its step scatters from glass to glass by 0.6 to 1.2 V, depending on the layer, so only the mean of many is a prediction. A state's shares are of its weight inside VASP's PAW spheres, and another division would give other shares.", "zero_of_the_shifts": "The blank only adds HfO₂ to HfO₂, which should shift nothing, yet its vacuum step lies 0.26 ± 0.05 V from that of the stack with no layer, for an unknown cause. So the zero of these shifts is unsure by about that much, and those from the blank were mostly more negative than the measured ones.", "threshold_shift_of_all_cells_V": {"mean": -0.809, "standard_error": 0.083, "cells": 127, "mean_from_the_stack_with_no_layer": -0.547}, "r2SCAN": {"vacuum_step_hafnia_less_silica_eV": -0.521, "slab_gap_eV": 4.45, "highest_filled_state_shares": {"O": 0.89, "Si": 0.0, "Hf": 0.04, "Rb": 0.01, "Eu": 0.06}, "lowest_empty_state_shares": {"O": 0.16, "Si": 0.0, "Hf": 0.78, "Rb": 0.0, "Eu": 0.06}, "threshold_shift_V": -0.213, "largest_force_left_eV_per_angstrom": 0.639, "dopants": {"Eu": {"effective_coordination_number": 5.16, "oxygen_bond_angstrom": 2.282, "share_of_its_oxygens_on_Si": 0.5, "share_of_its_oxygens_on_Hf": 0.46}, "Rb": {"effective_coordination_number": 6.26, "oxygen_bond_angstrom": 2.989, "share_of_its_oxygens_on_Si": 0.83, "share_of_its_oxygens_on_Hf": 0.17}}, "Si_O_Si_bridges": 43, "oxygens_on_one_Si": 10, "O_O_bonds": 0}, "structure_from_the_learned_potentials": {"cell_angstrom": [10.5, 10.5, 30.0], "elements": "O O Si O O O O O O O Si O O O Si Si O O Si Si O O Si Si O O Si O Si Si O Si Si Si Si Si O Si Si O Si O Si O O O O O Si O O O O O O Si O O O O O O O Si O O Si O O O O O O Hf Hf Hf O O O Hf O O O O O Hf O O O Hf Hf Hf O O O Hf O O O O O Hf O O O O O O O Hf O O O O Hf O Hf O O Hf Hf O O O Hf O O O O O Hf O Hf Hf Hf Hf O Hf O O O Hf O Hf O O O O Rb Eu Eu Eu Eu O Eu O O Rb O O O Eu", "tags": "101000101101001011110110100000111000111111111010111100001000001000010111221122212111221111121222212112122121221211111212211122222221111211122221111111111111111111", "positions_angstrom": [[8.426, 8.93, 10.318], [10.096, 2.97, 6.404], [9.069, 9.482, 11.712], [10.276, 7.886, 8.527], [8.275, 9.634, 7.884], [0.673, 5.413, 7.645], [8.634, 5.493, 10.357], [6.567, 9.819, 5.739], [1.178, 6.333, 10.078], [5.254, 9.224, 12.008], [7.968, 6.648, 6.753], [5.962, 6.073, 14.22], [10.433, 0.871, 7.948], [6.603, 4.826, 8.745], [7.57, 3.144, 15.28], [10.237, 1.318, 6.394], [4.468, 4.2, 12.857], [1.762, 7.683, 14.008], [7.242, 3.39, 12.164], [1.594, 5.074, 10.974], [8.426, 7.992, 5.897], [3.557, 2.142, 11.494], [4.692, 5.73, 13.36], [3.906, 7.888, 8.303], [4.329, 6.881, 12.2], [9.047, 0.356, 5.769], [1.273, 0.52, 8.779], [5.052, 3.951, 6.923], [8.095, 9.594, 6.271], [8.754, 8.41, 8.835], [6.523, 4.642, 11.425], [0.861, 9.917, 11.516], [3.128, 2.671, 10.021], [2.573, 0.771, 6.239], [4.541, 2.48, 7.374], [5.128, 10.182, 6.404], [1.222, 9.892, 9.922], [1.917, 6.105, 13.985], [5.116, 7.895, 11.117], [9.346, 6.97, 16.853], [7.005, 5.576, 10.167], [8.927, 3.587, 16.035], [4.518, 2.61, 12.707], [2.752, 4.242, 10.195], [1.973, 5.493, 12.454], [2.347, 10.496, 7.675], [7.802, 3.633, 13.66], [4.578, 6.407, 8.154], [9.391, 4.04, 10.347], [0.291, 4.095, 11.142], [6.367, 7.022, 10.535], [8.476, 2.98, 11.184], [7.896, 7.128, 8.322], [5.435, 1.147, 7.086], [3.135, 2.264, 6.578], [9.962, 4.317, 7.366], [6.101, 2.198, 12.24], [4.354, 2.448, 8.98], [2.32, 7.533, 8.064], [6.473, 6.124, 6.396], [8.878, 5.3, 6.643], [1.109, 0.936, 5.558], [4.154, 8.286, 9.858], [0.96, 6.769, 8.539], [9.624, 3.639, 8.813], [4.681, 8.892, 7.289], [5.628, 5.337, 7.546], [1.818, 1.882, 9.498], [3.78, 10.468, 5.48], [2.05, 10.271, 12.485], [0.894, 5.2, 14.786], [10.448, 8.576, 11.902], [5.738, 5.631, 22.51], [6.993, 2.129, 24.091], [8.57, 3.784, 19.279], [5.957, 2.205, 20.414], [8.462, 5.633, 22.696], [5.739, 2.129, 22.509], [5.701, 0.38, 24.466], [3.463, 7.193, 19.041], [5.7, 7.386, 24.465], [3.707, 3.973, 16.999], [1.675, 0.11, 20.058], [7.091, 1.57, 15.182], [0.446, 3.881, 24.457], [9.578, 7.381, 22.984], [9.764, 0.377, 20.873], [9.879, 7.25, 20.876], [7.336, 2.159, 18.835], [3.39, 0.599, 19.039], [8.447, 0.436, 19.243], [6.995, 9.128, 24.091], [7.077, 0.378, 20.709], [3.214, 2.132, 22.705], [5.742, 9.126, 22.508], [9.576, 3.881, 22.983], [0.447, 0.38, 24.458], [6.569, 7.378, 16.92], [8.463, 9.13, 22.697], [4.576, 3.869, 20.813], [6.944, 9.595, 18.457], [4.326, 7.384, 22.995], [9.818, 2.043, 18.9], [8.143, 7.379, 24.514], [2.888, 3.881, 24.517], [4.606, 7.32, 20.846], [5.7, 3.883, 24.466], [1.82, 3.889, 20.608], [8.141, 3.881, 24.51], [1.738, 9.13, 24.091], [9.796, 3.803, 20.899], [0.446, 7.381, 24.458], [4.292, 9.152, 19.057], [6.282, 3.855, 15.969], [6.14, 5.715, 20.388], [3.831, 0.396, 17.095], [0.735, 2.104, 20.319], [0.489, 5.625, 22.501], [7.058, 7.572, 20.194], [1.74, 5.629, 24.09], [6.995, 5.631, 24.091], [1.757, 7.639, 20.059], [4.534, 0.515, 20.812], [2.158, 2.231, 18.808], [9.576, 0.382, 22.985], [3.211, 9.134, 22.705], [2.887, 0.382, 24.52], [3.212, 5.633, 22.704], [0.486, 2.129, 22.503], [8.142, 0.38, 24.512], [4.327, 0.382, 22.996], [7.121, 3.906, 20.719], [8.048, 7.533, 18.214], [0.33, 9.025, 20.38], [5.876, 9.197, 20.38], [4.328, 3.884, 22.994], [7.6, 5.546, 18.818], [3.343, 3.905, 19.077], [4.831, 5.61, 18.85], [0.488, 9.126, 22.503], [8.459, 2.13, 22.697], [1.74, 2.131, 24.089], [2.886, 7.381, 24.518], [0.734, 5.625, 20.32], [5.032, 9.516, 14.786], [10.18, 4.983, 18.758], [4.716, 2.214, 18.798], [8.04, 9.56, 12.905], [0.385, 2.476, 13.521], [10.34, 5.165, 16.635], [5.199, 9.118, 16.916], [3.407, 8.922, 13.474], [5.086, 5.726, 16.394], [9.491, 9.164, 18.852], [4.737, 2.254, 16.314], [2.202, 5.59, 18.778], [3.49, 5.866, 14.495], [8.505, 7.023, 14.136], [9.982, 0.383, 11.585], [4.322, 1.778, 14.051], [3.766, 7.458, 17.086], [6.315, 0.179, 13.561]]}, "structure_after_r2SCAN": {"cell_angstrom": [10.5, 10.5, 30.0], "elements": "O O Si O O O O O O O Si O O O Si Si O O Si Si O O Si Si O O Si O Si Si O Si Si Si Si Si O Si Si O Si O Si O O O O O Si O O O O O O Si O O O O O O O Si O O Si O O O O O O Hf Hf Hf O O O Hf O O O O O Hf O O O Hf Hf Hf O O O Hf O O O O O Hf O O O O O O O Hf O O O O Hf O Hf O O Hf Hf O O O Hf O O O O O Hf O Hf Hf Hf Hf O Hf O O O Hf O Hf O O O O Rb Eu Eu Eu Eu O Eu O O Rb O O O Eu", "tags": "101000101101001011110110100000111000111111111010111100001000001000010111221122212111221111121222212112122121221211111212211122222221111211122221111111111111111111", "positions_angstrom": [[8.446, 8.786, 10.345], [10.096, 2.97, 6.404], [9.118, 9.065, 11.795], [10.276, 7.886, 8.527], [8.275, 9.634, 7.884], [0.673, 5.413, 7.645], [8.585, 5.411, 10.421], [6.567, 9.819, 5.739], [1.174, 6.25, 10.04], [5.108, 8.944, 12.154], [7.968, 6.648, 6.753], [5.81, 5.641, 14.233], [10.433, 0.871, 7.948], [6.603, 4.826, 8.745], [7.681, 2.739, 15.178], [10.237, 1.318, 6.394], [4.378, 3.824, 12.851], [2.096, 7.733, 14.13], [7.206, 3.196, 12.119], [1.55, 5.032, 11.003], [8.426, 7.992, 5.897], [3.599, 1.863, 11.385], [4.561, 5.387, 13.312], [3.906, 7.888, 8.303], [4.303, 6.471, 12.095], [9.047, 0.356, 5.769], [1.273, 0.52, 8.779], [5.052, 3.951, 6.923], [8.095, 9.594, 6.271], [8.754, 8.41, 8.835], [6.451, 4.444, 11.396], [0.776, 9.92, 11.576], [3.134, 2.609, 10.034], [2.573, 0.771, 6.239], [4.541, 2.48, 7.374], [5.128, 10.182, 6.404], [1.156, 9.978, 9.988], [1.885, 6.148, 13.989], [4.992, 7.655, 11.181], [9.225, 6.232, 17.062], [6.957, 5.476, 10.219], [9.029, 3.246, 15.896], [4.536, 2.254, 12.638], [2.759, 4.154, 10.355], [1.811, 5.613, 12.441], [2.347, 10.496, 7.675], [7.752, 3.436, 13.616], [4.578, 6.407, 8.154], [9.363, 3.972, 10.359], [0.262, 4.027, 11.153], [6.329, 6.919, 10.58], [8.46, 2.857, 11.132], [7.896, 7.128, 8.322], [5.435, 1.147, 7.086], [3.135, 2.264, 6.578], [9.962, 4.317, 7.366], [6.137, 1.94, 12.189], [4.354, 2.448, 8.98], [2.32, 7.533, 8.064], [6.473, 6.124, 6.396], [8.878, 5.3, 6.643], [1.109, 0.936, 5.558], [4.132, 8.204, 9.888], [0.96, 6.769, 8.539], [9.624, 3.639, 8.813], [4.681, 8.892, 7.289], [5.628, 5.337, 7.546], [1.808, 1.912, 9.431], [3.78, 10.468, 5.48], [1.843, 10.495, 12.59], [0.642, 5.462, 14.726], [10.628, 8.405, 11.836], [5.369, 4.778, 22.384], [6.624, 1.276, 23.966], [8.207, 2.967, 19.165], [5.599, 1.36, 20.32], [8.092, 4.78, 22.571], [5.37, 1.277, 22.383], [5.332, -0.473, 24.34], [3.114, 6.356, 18.934], [5.33, 6.533, 24.34], [3.518, 3.065, 16.874], [1.302, -0.748, 19.888], [7.541, 1.14, 14.924], [0.077, 3.029, 24.332], [9.208, 6.528, 22.858], [9.422, -0.44, 20.768], [9.508, 6.421, 20.749], [6.94, 1.324, 18.656], [3.01, -0.244, 18.896], [8.088, -0.372, 19.169], [6.626, 8.275, 23.966], [6.718, -0.427, 20.623], [2.844, 1.279, 22.58], [5.372, 8.273, 22.382], [9.206, 3.028, 22.858], [0.078, -0.472, 24.333], [6.382, 6.558, 16.902], [8.094, 8.277, 22.572], [4.208, 3.01, 20.696], [6.577, 8.79, 18.427], [3.956, 6.531, 22.87], [9.442, 1.22, 18.797], [7.773, 6.526, 24.388], [2.518, 3.028, 24.392], [4.216, 6.478, 20.733], [5.33, 3.031, 24.341], [1.467, 3.085, 20.458], [7.771, 3.028, 24.384], [1.369, 8.277, 23.965], [9.432, 2.92, 20.79], [0.076, 6.528, 24.333], [3.92, 8.32, 18.952], [6.297, 3.145, 15.943], [5.772, 4.872, 20.298], [3.459, -0.409, 16.955], [0.364, 1.29, 20.207], [0.12, 4.772, 22.376], [6.666, 6.741, 20.145], [1.37, 4.776, 23.964], [6.625, 4.778, 23.965], [1.363, 6.776, 19.882], [4.159, -0.334, 20.693], [1.795, 1.404, 18.712], [9.207, -0.471, 22.86], [2.842, 8.281, 22.58], [2.518, -0.471, 24.395], [2.842, 4.78, 22.578], [0.117, 1.276, 22.378], [7.773, -0.473, 24.387], [3.958, -0.471, 22.871], [6.757, 3.042, 20.586], [7.782, 6.694, 18.257], [-0.016, 8.202, 20.281], [5.501, 8.385, 20.281], [3.958, 3.031, 22.868], [7.215, 4.72, 18.774], [3.006, 3.055, 18.95], [4.444, 4.762, 18.782], [0.119, 8.274, 22.378], [8.09, 1.278, 22.571], [1.371, 1.278, 23.964], [2.516, 6.528, 24.393], [0.375, 4.81, 20.232], [5.263, 9.492, 14.977], [9.76, 4.204, 18.749], [4.351, 1.354, 18.717], [8.101, 8.818, 12.964], [0.25, 2.344, 13.544], [10.607, 4.64, 16.743], [4.97, 8.296, 16.827], [3.382, 9.353, 13.656], [4.886, 4.916, 16.308], [9.109, 8.381, 18.814], [4.809, 1.388, 16.391], [1.818, 4.737, 18.543], [3.335, 5.432, 14.433], [8.416, 6.4, 14.386], [9.758, 0.117, 11.772], [4.344, 1.307, 13.912], [3.488, 6.623, 17.018], [6.579, -0.183, 13.484]]}, "run_times": ["melt and quench of 2 cells with the learned potential PET-MAD, 64 runs (162 atoms): 2,958 to 5,435 s each on 4 vCPUs (AMD EPYC, Intel Xeon).", "r²SCAN relaxation in VASP, 127 runs (162 atoms): 1,085 to 6,194 s each on 16 vCPUs (AMD EPYC, Intel Xeon).", "HSE06 single point in VASP, 4 runs (162 atoms): 1,265 to 1,934 s each on 16 vCPUs (AMD EPYC, Intel Xeon)."]}